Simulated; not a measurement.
{"formula": "Ni4Pt5", "space_group": "I4/mmm", "property": "Bader charges", "method": {"name": "r²SCAN, with Bader's analysis of the density", "program": "our DFT code", "known_error": "In our tests on over 100 crystals, our DFT code's and VASP's mean charges of an element differed by 0.01 e in the median, and by about 0.3 e at most, in perchlorates, where our DFT code's match a calculation with all the electrons."}, "notes": ["Sites are numbered by element in the order of the structure's list, and are given only where an element's atoms differ by 0.05 e or more.", "A Bader charge is not an oxidation state: in a salt it's usually smaller, and in an alloy it also counts how the atoms share the space.", "Our own script averages the atoms' charges, and gives any maximum of the density on a bond between two like atoms of a non-metal or metalloid to those atoms.", "Electrons between the atoms, as in an electride, count as an atom's unless the density has a maximum there.", "The values leave out spin–orbit coupling.", "The remaining notes are on the crystal's structure and ground state.", "r²SCAN can give a metal moments that are too large, or that the real one lacks, and can choose the wrong order."], "structure": {"cell": {"a": 7.958, "c": 3.851}, "sites": [["Ni", "8i", 0.344, 0, 0], ["Pt", "2a", 0, 0, 0], ["Pt", "8h", 0.3288, 0.3288, 0]], "relaxed_in": "r²SCAN", "starting_structure": "a calculated one from the Alexandria database"}, "values": {"mean_charges_e": {"Ni": 0.36, "Pt": -0.29}, "charges_of_unlike_sites_e": {"Pt1": -0.23, "Pt2": -0.3}, "mean_basin_volumes_Å3": {"Ni": 10.5, "Pt": 16.0}}, "ground_state": {"method": "r²SCAN", "program": "our DFT code", "energy_above_hull_meV_per_atom": 52, "magnetic_order": "ferromagnetic"}, "notes_on_the_results": {"notes": ["The remaining notes are on the crystal's structure and ground state.", "Another structure of this formula, one from Alexandria in space group C2/m, lies 12 meV per atom below the crystal."]}, "run_times": {"this_property": ["Our DFT code, r²SCAN single point with Bader charges (9 atoms, 1,296 k-points, spin-polarised): 58 s on 16 vCPUs (AMD EPYC)."]}}